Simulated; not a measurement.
{"formula": "Pd3AgGa2", "space_group": "P4/mmm", "property": "electric field gradients and quadrupole couplings", "method": {"name": "r²SCAN", "program": "our DFT code", "known_error": "In our tests on 74 crystals, 83 quadrupole couplings of various elements lay typically 10% from the measured ones, and within 25% four times in five, though small ones can be far off."}, "notes": ["The gradients are for atoms at rest. Vzz is the tensor's principal value of largest size. A coupling is the size of eQVzz/h, for the isotope's tabulated quadrupole moment Q (Stone, IAEA, INDC(NDS)-0833, 2021). A site's number counts its element's sites in the structure's order."], "caution": "Some of these results are doubtful; see the notes after them.", "values": {"sites": {"Pd1": {"Vzz_1e21_V_per_m2": null}, "Pd2": {"Vzz_1e21_V_per_m2": 0.79, "asymmetry": 0.0, "isotope": "105Pd", "quadrupole_coupling_size_MHz": 12.5, "highest_NQR_line_MHz": 3.76}, "Ag": {"Vzz_1e21_V_per_m2": -1.71, "asymmetry": 0.0}, "Ga": {"Vzz_1e21_V_per_m2": -0.76, "asymmetry": 0.0, "Vzz_axis": "along c", "isotope": "69Ga", "quadrupole_coupling_size_MHz": 3.15, "highest_NQR_line_MHz": 1.58}}}, "structure": {"cell": {"a": 3.013, "c": 9.909}, "sites": [["Pd", "1a", 0, 0, 0], ["Pd", "2g", 0, 0, 0.3057], ["Ag", "1d", 0.5, 0.5, 0.5], ["Ga", "2h", 0.5, 0.5, 0.1623]], "relaxed_in": "r²SCAN", "starting_structure": "a calculated one from the Alexandria database"}, "ground_state": {"method": "r²SCAN", "program": "our DFT code", "energy_above_hull_meV_per_atom": 49, "magnetic_order": "none"}, "notes_on_the_results": {"notes": ["In 10²¹ V/m², Vzz comes out as −0.2 (asymmetry 0.00) at Pd1. That isn't given as a value, since it changes much with the k-points.", "At Ga, a coarser mesh of k-points changes the gradient by 7%.", "By Löwdin's projections, Ga's p orbital along the axis of Vzz holds 0.81 electrons, and the two across it 0.73 each on average. These counts move charge from anions to cations, so they compare only between sites with like neighbours, and to about 0.03 electron. In our tests an imbalance of under 0.2 electron followed the gradient poorly.", "The gradient at Pd2 is what is left of large parts that cancel. In our repeats of gradients over 0.3 × 10²¹ V/m² that passed our other checks, our DFT code's and VASP's sizes differed by over a quarter at 3 of 36 sites of Pd and 12 of 55 of Pt.", "At Pd2 and Ag, a coarser mesh of k-points may change the gradient by up to a quarter, or by 0.04 × 10²¹ V/m² where it is small."]}, "run_times": {"this_property": ["Our DFT code, r²SCAN single point with electric field gradients (6 atoms, 4,332 k-points): 11 s on 16 vCPUs (AMD EPYC).", "Our DFT code, r²SCAN single point with electric field gradients (6 atoms, 2,048 k-points): 18 s on 4 vCPUs (AMD EPYC).", "Our DFT code, r²SCAN single point (6 atoms, 972 k-points): 13 s on 4 vCPUs (AMD EPYC).", "Together these used 5.0 vCPU-minutes."]}}